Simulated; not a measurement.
{"formula": "Na2Ti6O13", "space_group": "C2/m", "property": "each d shell's own U and V, and the gap and moments with them", "method": {"name": "linear response for U and V in r²SCAN, starting from the crystal as relaxed in r²SCAN", "program": "dft", "settings": {"element": "Ti"}, "run_in": "r²SCAN+U+V", "as_run": ["The DFT code calculated U and V by linear response in r²SCAN, without spin and with no atom moved, and repeated that until they were self-consistent."], "by_quantity": ["band gap: r²SCAN with its own U and V"], "in_general": "U, the repulsion within a d shell, and V, that with the ligands' p shells, come from their occupations' response to shifted levels, self-consistently in r²SCAN, on the ground state's structure and magnetic order. A U belongs to its functional and orbitals, here the 2+ ions'. Gaps missed measured ones by 0.4 eV on average in chlorides, bromides and chalcogenides, and 1 in oxides. MnF₂'s is over 3 eV too narrow. The DFT code calculates the states, their responses and each U and V. Our own scripts take means, gaps and orbitals' shares from its outputs, and the middle of any V that it gives only as a range.", "caveats": ["U and V are calculated, but the orbitals on which they act were chosen here partly for giving gaps nearer to some measured ones, perhaps including this crystal's."]}, "notes": ["The DFT code calculated U and V by linear response in r²SCAN, without spin and with no atom moved, and repeated that until they were self-consistent."], "structure": {"cell": {"a": 15.103, "b": 3.727, "c": 9.204, "beta": 98.97}, "sites": [["Na", "4i", 0.4618, 0, 0.2667], ["Ti", "4i", 0.1148, 0, 0.0956], ["Ti", "4i", 0.1655, 0, 0.4356], ["Ti", "4i", 0.227, 0, 0.7696], ["O", "2a", 0, 0, 0], ["O", "4i", 0.0699, 0, 0.2917], ["O", "4i", 0.1262, 0, 0.6141], ["O", "4i", 0.1625, 0, 0.9127], ["O", "4i", 0.2407, 0, 0.2464], ["O", "4i", 0.2974, 0, 0.571], ["O", "4i", 0.3557, 0, 0.8819]], "relaxed_in": "r²SCAN", "starting_structure": "a measured one from the Crystallography Open Database"}, "values": {"mean_U_by_linear_response_in_r²SCAN_in_eV": 6.07, "mean_V_to_the_ligands_by_linear_response_in_r²SCAN_in_eV": 1.33, "band_gap_by_r²SCAN+U+V_in_eV": 4.89, "band_gap_by_r²SCAN+U_with_its_own_U_and_no_V_in_eV": 4.32, "largest_moment_of_an_atom_by_r²SCAN+U+V_in_μB": 0}, "notes_on_the_results": {"notes": ["U: Ti1 6.32, Ti2 5.86 and Ti3 6.01 eV. V: Ti–O 1.55 eV at 1.76 Å and 0.90 eV at 2.25 Å, with 0.90 to 1.72 eV at lengths between.", "Raising the d levels of one Ti atom drives electrons out of its shell at 0.301 per eV with the potential held, and at 0.116 once the other electrons have responded, on average over the Ti atoms. U is roughly the difference of those two rates' reciprocals.", "Occupations of the natural d orbitals, out of 1: Ti1, 1.88 electrons, 0.26 × 2, 0.15, 0.13 × 2 of each spin; Ti2, 1.94 electrons, 0.28, 0.26, 0.14 × 3 of each spin; Ti3, 1.94 electrons, 0.27, 0.25, 0.17 × 2, 0.11 of each spin.", "Band gap: U and V give 4.89 eV, the same U alone gives 4.32 eV, and plain r²SCAN gives 3.47 eV.", "Within 0.3 eV of the k-mesh's band edges, the valence band is 95% O p and 4% Ti d, and the conduction band 95% Ti d and 3% O p. Here d is counted on the 2+ ions' orbitals."]}, "run_times": {"this_calculation": ["r²SCAN+U+V self-consistent Hubbard parameters by DFPT with ground states and bands (21 atoms, 12 k-points, 3-point q-mesh): 9.0 min on 16 vCPUs (AMD EPYC)."]}}